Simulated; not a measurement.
{"formula": "MoRh2Pt", "space_group": "Ama2", "property": "optical response and colour of a metal", "method": {"name": "r²SCAN", "program": "dft", "known_error": "In our tests on 21 metals, its reflectance near 633 nm missed the measured one by 4 percentage points in the median, but by 19 to 28 in copper, TiN and AuAl₂, and in an earlier test by 38 in VN."}, "notes": ["The spectrum is that of independent particles, without local fields or spin–orbit coupling. The free electrons' damping isn't calculated, but taken as 0.1 eV. The transitions between bands are smeared by 0.1 eV, and their lifetimes, which would smooth peaks and dips, are left out.", "A reflectance is a flat surface's at normal incidence, and the colour is that of its mirror reflection in daylight. They and ε are means over polarisations. The film is free-standing and has that mean ε, and the sunlight is AM1.5G. The sphere is far smaller than the wavelength, and a value for a range is a mean over photon energy.", "The lowest plasmon is taken as the first energy at which ε₁ rises through zero with an ε₂ under 2, or under 5 if that zero is sharp."], "values": {"unscreened_plasma_energy_of_free_electrons_eV": 3.4, "least_unscreened_plasma_energy_over_polarisations_eV": 2.88, "polarisation_of_plasmon_and_onset": "along b", "lowest_plasmon_eV": null, "interband_onset_eV": null, "reflectance_percent": {"450 nm": 71, "550 nm": 66, "633 nm": 65, "650 nm": 65}, "permittivity_at_633_nm": {"ε1": 7.5, "ε2": 50}, "interband_ε2": {"0.5 eV": 111, "0.75 eV": 63, "1 eV": 55, "1.25 eV": 49, "1.5 eV": 47, "2 eV": 50, "3 eV": 32, "5 eV": 8.5}, "colour_CIELAB": {"L*": 85, "a*": 0, "b*": -4, "C*": 4}, "sunlight_absorbed_by_an_opaque_piece_percent": 33, "daylight_through_a_10_nm_film_percent": 7, "width_of_hyperbolic_range_eV": 0.0, "absorption_of_a_small_sphere_in_water_um2_per_um3": {"400 to 700 nm": 5.7, "700 to 1350 nm": 2.6}, "mean_interband_ε2_from_800_to_2500_nm": 59}, "structure": {"cell": {"a": 4.397, "b": 9.556, "c": 5.487}, "sites": [["Mo", "4b", 0.25, 0.1684, 0], ["Rh", "4b", 0.25, 0.1681, 0.4922], ["Rh", "4b", 0.25, 0.4182, 0.7469], ["Pt", "4b", 0.25, 0.4145, 0.2496]], "relaxed_in": "r²SCAN", "starting_structure": "a calculated one from the Open Quantum Materials Database"}, "ground_state": {"method": "r²SCAN", "program": "dft", "energy_above_hull_meV_per_atom": 26, "magnetic_order": "none"}, "notes_on_the_results": {"notes": ["The free electrons' plasma energy is 3.40 eV (2.9 along a, 3.7 along b and 3.6 along c). The plasmon is given for light polarised along b, where the crystal conducts best. That polarisation's ε₁ first rises through zero at 0.75 eV, but with an ε₂ of 68 that is too damped to count as a plasmon. That polarisation has no plasmon up to 24 eV.", "For light polarised along b, the ε₂ of the transitions between bands is already over 1 at 0.3 eV, the lowest energy that is looked at, so no onset is given.", "At 633 nm, depending on the polarisation, it reflects 70% along a, 62% along b and 63% along c, a contrast of 7 points by the unrounded values.", "The absorption of a small sphere of it in water has no strong, clear peak between 0.5 and 5 eV, but rises to 48 μm² per μm³ by 5 eV. The sphere's plasmon needs ε₁ near −3.5 and a small ε₂.", "From 2.08 eV to 2.50 eV, ε₁ is negative for one polarisation and positive for another, and that is the widest of several such stretches. But to count as hyperbolic it has to be larger in size than ε₂ in both, and no such range is 0.05 eV wide. Within that stretch it comes nearest at 2.25 eV, where ε is −8.1 + 58i along a, 6.3 + 44i along b and 5.1 + 45i along c."]}, "run_times": {"this_property": ["r²SCAN single point with independent-particle optics (8 atoms, 504 k-points, 252-point k-mesh for the optics, 144 bands, k·p interpolation between the k-points): 2.0 min on 4 vCPUs (AMD EPYC)."]}}